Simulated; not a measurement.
{"formula": "V5RhIr4", "space_group": "P4/mmm", "property": "magnetic moments under pressure", "method": {"name": "r²SCAN, from cells of slightly less and more volume with the shape and atoms relaxed, at 0 K", "program": "dft", "known_error": "In our tests of r²SCAN on three strongly magnetic metals, the net moment's fall with pressure was within 12% of the measured one in two of them, but three times too small in YFe₂, and in 29 crystals whose d ln m/d ln V was 1 or more, another meta-GGA found no magnetic order in half, and typically differed by a factor of two in the rest."}, "notes": ["Those differ slightly, which adds to the error of any difference between the runs, and can by itself fail a check.", "The values leave out spin–orbit coupling.", "The remaining notes are on the crystal's structure and ground state.", "r²SCAN can give a metal moments that are too large, or that the real one lacks, and can choose the wrong order."], "caution": "Some of these results are doubtful; see the notes after them.", "structure": {"cell": {"a": 2.75, "c": 18.088}, "sites": [["V", "1a", 0, 0, 0], ["V", "2g", 0, 0, 0.2004], ["V", "2g", 0, 0, 0.4], ["Rh", "1d", 0.5, 0.5, 0.5], ["Ir", "2h", 0.5, 0.5, 0.0995], ["Ir", "2h", 0.5, 0.5, 0.3017]], "relaxed_in": "r²SCAN", "starting_structure": "a calculated one from the Alexandria database"}, "values": {"log_moment_slope_with_log_volume": 5.84, "hydrostatic_bulk_modulus_GPa": 267}, "ground_state": {"method": "r²SCAN", "program": "dft", "energy_above_hull_meV_per_atom": 49, "magnetic_order": "ferromagnetic", "kind_of_order_is_decided_in_this_method": false}, "notes_on_the_results": {"notes": ["With 0.5% less and more volume (steps of 0.005 in ln V), and the shape and atoms relaxed, in the same magnetic order, the pressure changes by +1.346 and −1.324 GPa, which is a bulk modulus of 267 GPa. Each 1% of volume changes a by 0.35% and c by 0.31%.", "The integral of the spin density's size, which is 0.31 μB per atom, changes by −3.04% when squeezed and by +2.80% when stretched, so d ln m/d ln V is 5.84. The net moment changes by −0.0704 and +0.0630 μB per formula unit.", "The usual steps of 2%, with a looser tolerance on the forces, were set aside, since their pressures changed unevenly and a cell's spin density had fallen by over half, or doubled. That may be the crystal's own response, in which case these results hold only for small changes of volume, or it may be numerical, as where a run ends in a higher electronic state.", "Its elastic constants didn't settle whether the structure is mechanically stable, and these results are for it with its symmetry kept.", "The three cells that give the values were all relaxed in the DFT code. The run times, inputs and messages also cover those of the larger steps.", "The remaining notes are on the crystal's structure and ground state.", "The magnetic order is undecided, since the lowest states are too close to rank with confidence."]}, "run_times": {"this_property": ["r²SCAN relaxation in a fixed cell, 9 runs (10 atoms, 676 k-points, spin-polarised): from 21 s (1 step) to 77 s (4 steps) on 16 vCPUs (Intel Xeon), summing to 6.8 min.", "r²SCAN relaxation in a fixed cell (10 atoms, 676 k-points, spin-polarised, 4 steps): 11 min on 4 vCPUs (Intel Xeon).", "r²SCAN relaxation in a fixed cell, 3 runs (10 atoms, 676 k-points, spin-polarised): from 83 s (2 steps) to 2.4 min (1 step) on 4 vCPUs (Intel Xeon), summing to 5.5 min.", "Together these used 2.9 vCPU-hours."]}}